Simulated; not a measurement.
{"formula": "K2HgSnO4", "space_group": "C2", "property": "spin–orbit splittings at the band edges", "method": {"name": "r²SCAN with spin–orbit coupling", "program": "dft", "known_error": "In our tests on 11 semiconductors with no atom heavier than tellurium, r²SCAN's split-off energies were typically 5% under the measured ones (in Carrier and Wei, arXiv:cond-mat/0403409), while its gaps are usually too narrow, and its spin splittings have had only one test against measurement (Sakano et al., arXiv:1205.3005)."}, "notes": ["The bands, and so the gap, were made self-consistent with spin–orbit coupling, with no atom moved.", "Coordinates of k are in the reciprocal axes of the conventional cell.", "The remaining notes are on the crystal's structure and ground state.", "The gap of an oxide of Zn, Cd, In or tetravalent Sn in r²SCAN is often half the real one."], "values": {"r²SCAN_gap_without_the_coupling_eV": 1.8, "r²SCAN_gap_with_the_coupling_eV": 1.77, "valence_top_at": "near k = (0.97, 0.01, −0.17)", "conduction_bottom_at": "Γ", "valence_spin_splitting_meV": 8, "conduction_spin_splitting_meV": 0, "conduction_spin_splitting_coefficient_α_eV_Å": "under 0.05"}, "structure": {"cell": {"a": 8.119, "b": 7.624, "c": 6.022, "beta": 130.67}, "sites": [["K", "2a", 0, 0, 0], ["K", "2b", 0, 0.2272, 0.5], ["Hg", "2a", 0, 0.5085, 0], ["Sn", "2b", 0, 0.7021, 0.5], ["O", "4c", 0.1657, 0.5384, 0.4449], ["O", "4c", 0.2138, 0.8029, 0.8865]], "relaxed_in": "r²SCAN", "starting_structure": "a calculated one from the Alexandria database"}, "ground_state": {"method": "r²SCAN", "program": "dft", "energy_above_hull_meV_per_atom": 82, "magnetic_order": "none"}, "notes_on_the_results": {"notes": ["Without the coupling, neither edge is a threefold level that lies clear of the other bands, so no split-off energy is given.", "Spins at the valence edge: the band's two branches lie 7.9 meV apart. The edge is a valley away from the k-points at which time reversal makes them meet, so it has no linear coefficient. Of such points the band comes nearest to the edge at the zone-boundary point k = (0, 1, 0), 33 meV lower, near which its branches part by 2αk, with α of 0.06 eV Å along [2 0 −1] and under 0.05 across it.", "Spins at the conduction edge: the band's two branches lie within 1 meV of each other. Near Γ they have no splitting that is linear in k, or one with a coefficient under 0.05 eV Å. The fit gives about 0.036, which is too small to be resolved here."]}, "run_times": {"this_property": ["r²SCAN+SOC single point with band energies (8 atoms, 60 k-points, with a search for the band edges over many further k-points): 13 s on 16 vCPUs (AMD EPYC)."]}}